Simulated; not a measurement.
{"formula": "CaEu2AsBr3", "space_group": "P4/mmm", "property": "Mössbauer parameters", "of": {"nucleus": "151Eu"}, "method": {"name": "r²SCAN+rVV10", "program": "dft", "known_error": "In our tests its isomer shifts missed 26 measured ones by 1.3 mm/s on average, of a range of 14."}, "notes": ["The parameters are for atoms at rest. Velocities are for the γ ray of 21.54 keV. The coupling is eQVzz, for the ground level's tabulated quadrupole moment Q of +903 mb (Stone, IAEA, INDC(NDS)-0833, 2021).", "The isomer shift is against EuF₃, from the density at the nucleus by a straight line that is fitted to the measured shifts of 26 sites. It spreads the shifts of Eu(II) about half as widely again as they are measured. For Eu(III) it has held only in oxides and a fluoride. Beside Cl and Br, r²SCAN left that ion partly divalent, and its shift 4 mm/s too low. We haven't compared this nucleus's calculated couplings with measured ones.", "Spin–orbit coupling is left out, which can move the gradients at and beside Eu. In our tests it moved some heavy elements' by next to nothing, and Bi's in Bi₂Se₃ by over half.", "The gradients are those of the magnetic state, whose order, uneven filling of the orbitals or slight distortion can give a site a gradient or an asymmetry that the structure's symmetry forbids.", "In a metal, Eu that is really trivalent or of intermediate valence can come out too nearly divalent, with a shift that is several mm/s too low.", "The remaining notes are on the crystal's structure and ground state.", "r²SCAN can make the volume of a compound of divalent Eu 5% too small."], "caution": "The crystal's structure or ground state is in some doubt; see the notes after the results.", "values": {"sites": {"Eu": {"isomer_shift_mm_per_s": -11.9, "quadrupole_coupling_mm_per_s": -22.0, "Vzz_1e21_V_per_m2": -17.5, "asymmetry": 0.08, "Vzz_axis": "at right angles to c (towards a neighbouring As)"}}}, "structure": {"cell": {"a": 6.041, "c": 6.001}, "sites": [["Ca", "1a", 0, 0, 0], ["Eu", "2e", 0, 0.5, 0.5], ["As", "1b", 0, 0, 0.5], ["Br", "1d", 0.5, 0.5, 0.5], ["Br", "2f", 0, 0.5, 0]], "relaxed_in": "r²SCAN+rVV10", "starting_structure": "a calculated one from the Open Quantum Materials Database"}, "ground_state": {"method": "r²SCAN+rVV10", "program": "dft", "energy_above_hull_meV_per_atom": 17, "magnetic_order": "ferromagnetic", "kind_of_order_is_decided_in_this_method": false}, "notes_on_the_results": {"notes": ["No hyperfine field is given, since in our tests at Eu and Gd its contact part was 3 to 8 times the whole measured field.", "The remaining notes are on the crystal's structure and ground state.", "The magnetic order is undecided, since the lowest states are too close to rank with confidence.", "r²SCAN puts europium's filled 4f states too high, which often closes a gap, and then makes its magnetic order unreliable. In that functional the crystal's electrons nearly fill whole bands, so the real one may well be a semiconductor.", "r²SCAN+rVV10 can choose the wrong magnetic order in a metal."]}, "run_times": {"this_property": ["r²SCAN+rVV10 single point with electric field gradients, 2 runs (7 atoms, spin-polarised): 49 s (864 k-points) and 2.2 min (1,764 k-points) on 16 vCPUs (Intel Xeon)."]}}